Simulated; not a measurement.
{"formula": "CaSO4", "space_group": "Pnma", "property": "Bader charges", "method": {"name": "r²SCAN, with Bader's analysis of the density", "program": "our DFT code", "known_error": "In our tests on over 100 crystals, our DFT code's and VASP's mean charges of an element differed by 0.01 e in the median, and by about 0.3 e at most, in perchlorates, where our DFT code's match a calculation with all the electrons."}, "notes": ["A Bader charge is not an oxidation state: in a salt it's usually smaller, and in an alloy it also counts how the atoms share the space.", "Our own script averages the atoms' charges, and gives any maximum of the density on a bond between two like atoms of a non-metal or metalloid to those atoms.", "The remaining notes are on the crystal's structure and ground state.", "A crystal with this formula and space group has been made, but this one began from another, predicted structure, and needn't have the same arrangement of atoms.", "The gap in r²SCAN is typically 20 to 30% too narrow, by our tests."], "caution": "The crystal's structure or ground state is in some doubt; see the notes after the results.", "structure": {"cell": {"a": 7.811, "b": 5.299, "c": 6.825}, "sites": [["Ca", "4c", 0.1923, 0.25, 0.1784], ["S", "4c", 0.0531, 0.25, 0.6772], ["O", "4c", 0.1992, 0.25, 0.5401], ["O", "4c", 0.3885, 0.25, 0.9251], ["O", "8d", 0.0638, 0.0208, 0.8029]], "relaxed_in": "r²SCAN", "starting_structure": "a calculated one from the Alexandria database"}, "values": {"mean_charges_e": {"Ca": 1.72, "S": 4.1, "O": -1.45}, "mean_basin_volumes_Å3": {"Ca": 12.3, "S": 3.2, "O": 13.8}}, "ground_state": {"method": "r²SCAN", "program": "our DFT code", "energy_above_hull_meV_per_atom": 44, "magnetic_order": "none"}, "notes_on_the_results": {"notes": ["The remaining notes are on the crystal's structure and ground state.", "The crystal's relaxation moved far from the starting structure.", "The crystal lies 44 meV per atom above another structure of this formula, a measured one (COD 9017811) in space group Cmcm."]}, "run_times": {"this_property": ["Our DFT code, r²SCAN single point with Bader charges (24 atoms, 144 k-points): 22 s on 16 vCPUs (Intel Xeon)."]}}